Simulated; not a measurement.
{"material": "ZrO2 with Ge on 37.5% of the cation sites, stress-free", "series": ["ZrO2 with n Ge on cation sites, in a cell of 32 formula units, stress-free: the number n changes", "Fluorite oxides with 12 Ge on cation sites, in a cell of 32 formula units, stress-free: the host changes", "ZrO2 with 12 X on cation sites, in a cell of 32 formula units, stress-free: the element X changes"], "method": "Plane-wave PAW DFT in our DFT code, with static nuclei, in a neutral periodic cell of 32 formula units, Zr20Ge12O64. Structures were searched with the learned potential PET-MAD, which also proposed the steps, and relaxed on r²SCAN+rVV10's forces at the k-point (¼, ¼, ¼). Values in r²SCAN, PBEsol and LDA are each relaxed again in that functional, on its own lattice, and HSE06's are single points on the r²SCAN+rVV10 structures. Energies, gaps and charges are taken on four k-points that include Γ, after a search for lower electronic states, which also tries spin in the main method, and in the others if the gap is narrow. A gap is between the last filled and the first empty level there, a defect's included. The smooth cutoff is centred at 570 eV. The cell's edges are free and its angles held, but for the monoclinic phase's own. The polar phase's long axis is a, its polar and spacer layers alternate along b, and its polar axis is c. Space groups are those of the pure oxides. Each phase was tested for a plateau by relaxing its atoms further, towards 0.001 eV/Å, and then its cell if they moved, and any fall of over 0.5 meV per formula unit was kept. The cations are in one fixed quasi-random arrangement. Coordinations are Hoppe's effective ones, with their weighted bond lengths. The search for the tetragonal phase leans against forms in which Hf and Zr lose their eighth bond, and of two searches for a sevenfold phase, one that keeps it whole is preferred to one that half collapses. Two cells' levels are lined up by the mean electrostatic potential at their O atoms. There is no vibrational, surface or interface energy.", "known_errors": ["The checks against measurements give mean differences, for r²SCAN+rVV10 unless another method is named. Our marks were set beforehand. A value's is in brackets, and changes between compositions or stresses have to be within 50% of their size, with 80% going the right way.", "The polar phase's lattice constants, against measured ones of HfO2 with Ce, Y or Zr and of ZrO2: 0.6% off on 16 values (mark 1%). This met our marks.", "The HSE06 gap, against a film of Hf0.5Zr0.5O2: 6% too high on 1 value (mark 10%). This met our marks.", "The tetragonal phase's energy over the monoclinic's at 0 K, against the heats of that change in hot HfO2 and ZrO2: 28% too high on 2 values (mark 30%); the change is 98% off. This missed our marks.", "Whether the dopants with which one lab found a high remanent polarisation (Y, La, Sr, Ba, Nd, Sm and Er) favour polar over monoclinic HfO2, at 6.25%, more than those with a low one (Al, Ga, In, Mg, Co and Ni): 42 of 42 pairs go the right way. This met our marks. The order within either group wasn't tested.", "Which way HfO2's phases move with more Y, Sr, Ba, Mg or Ce, against experiment: 5 of 6 go the right way. This met our marks. The wrong one is Mg's.", "Other dopants weren't checked, nor the effects of vacancies or strain.", "VASP's r²SCAN+rVV10 differs by 6% on 23 energies (of 36 meV per formula unit on average).", "In undoped crystals, on 33 energies (of 47 meV per formula unit on average), the differences from the RPA are 6% for r²SCAN+rVV10, 33% for r²SCAN, 13% for PBEsol, 35% for LDA and 50% for HSE06.", "A doped cell's stress-free phases are searched twice, the second time harder. So a lower form may remain.", "Another quasi-random arrangement of the dopants changed 84 energies between phases by 24% on average, and 28 meV per formula unit at most."], "r²SCAN+rVV10_over_the_polar_phase_in_two_other_quasi_random_arrangements_searched_once_meV_per_formula_unit": ["no polar phase was found", "no polar phase was found"], "phases": {"polar orthorhombic (Pca2₁)": {"search": "PET-MAD relaxed 27 starts, of which 0 kept this phase, and r²SCAN+rVV10 refined 2.", "not_found": "In r²SCAN+rVV10 it relaxed to a structure nearer to the Pbcn phase. It ended 0.31 Å rms from the pure Pbcn phase, with 1 atom over 0.7 Å from its sites, and 40% of the way to the polar phase."}, "monoclinic (P2₁/c)": {"search": "PET-MAD relaxed 27 starts, of which 0 kept this phase, and r²SCAN+rVV10 refined 2.", "not_found": "In r²SCAN+rVV10 it relaxed to a structure nearer to the Pbcn phase. It ended 0.36 Å rms from the pure Pbcn phase, with 2 atoms over 0.7 Å from its sites, and 30% of the way to the polar phase."}, "antipolar orthorhombic (Pbca)": {"search": "PET-MAD relaxed 27 starts, of which 0 kept this phase, and r²SCAN+rVV10 refined 2.", "not_found": "In r²SCAN+rVV10 it relaxed to a structure nearer to the tetragonal phase. It ended 0.45 Å rms from the pure tetragonal phase, with 7 atoms over 0.7 Å from its sites, and 21% of the way to the antipolar phase."}, "tetragonal (P4₂/nmc)": {"search": "PET-MAD relaxed 67 starts, of which 18 kept this phase, and r²SCAN+rVV10 refined 2.", "not_found": "In r²SCAN+rVV10 it relaxed to a structure nearer to the Pbcn phase. It ended 0.39 Å rms from the pure Pbcn phase, with 7 atoms over 0.7 Å from its sites, and 49% of the way to the tetragonal phase."}, "non-polar orthorhombic (Pbcn)": {"search": "PET-MAD relaxed 51 starts, of which 51 kept this phase, and r²SCAN+rVV10 refined 2.", "not_found": "In r²SCAN+rVV10 it distorted past our own limits for counting it as that phase. It ended 0.31 Å rms from the pure Pbcn phase, with 1 atom over 0.7 Å from its sites, and 40% of the way to the polar phase."}}, "r²SCAN+rVV10_structure_of_the_polar_start's_end": {"cell_A": [[10.688, 0.0, 0.0], [0.0, 9.726, 0.0], [0.0, 0.0, 9.928]], "fractional_positions": {"Ge": "0.0227 0.0053 0.0226; 0.0234 0.0135 0.5171; 0.9600 0.2414 0.2722; 0.2233 0.5083 0.2729; 0.4773 0.2617 0.2934; 0.5546 0.5060 0.5173; 0.4654 0.7319 0.7611; 0.7718 0.2493 0.0111; 0.7208 0.5037 0.2734; 0.7150 0.5161 0.7643; 0.7846 0.7426 0.0271; 0.7853 0.7497 0.5199", "Zr": "0.9822 0.2520 0.7847; 0.0073 0.4831 0.0486; 0.0230 0.4949 0.5183; 0.9763 0.7701 0.2771; 0.9889 0.7557 0.7703; 0.2344 0.0047 0.2765; 0.2434 0.9992 0.7667; 0.2653 0.2650 0.0541; 0.2759 0.2680 0.5336; 0.2223 0.4855 0.7889; 0.2642 0.7536 0.0146; 0.2564 0.7488 0.5138; 0.5026 0.0004 0.0265; 0.5185 0.9847 0.5441; 0.4862 0.2601 0.7884; 0.5235 0.4965 0.0366; 0.4792 0.7564 0.2768; 0.7259 0.0032 0.2768; 0.7294 0.9730 0.7979; 0.7697 0.2526 0.5360", "O": "0.1694 0.0970 0.1040; 0.0631 0.1086 0.3579; 0.1739 0.0998 0.5949; 0.0693 0.0844 0.8647; 0.0885 0.3450 0.1876; 0.1948 0.4153 0.4250; 0.1040 0.3582 0.6570; 0.1381 0.3464 0.9183; 0.1863 0.5777 0.1047; 0.0725 0.5988 0.3371; 0.1660 0.6146 0.6291; 0.0633 0.5899 0.8710; 0.0852 0.8700 0.1314; 0.1403 0.8624 0.3885; 0.0823 0.8831 0.6350; 0.1571 0.8459 0.8739; 0.4316 0.1669 0.1356; 0.3256 0.1683 0.3586; 0.4115 0.1288 0.6398; 0.3316 0.1347 0.8935; 0.3445 0.3978 0.1988; 0.4516 0.3682 0.4470; 0.3491 0.3761 0.6853; 0.3951 0.3837 0.9323; 0.4327 0.6608 0.0999; 0.3157 0.6467 0.3422; 0.4415 0.6328 0.5933; 0.3322 0.6409 0.8462; 0.3393 0.8926 0.1451; 0.3897 0.8941 0.4050; 0.3460 0.8590 0.6553; 0.4091 0.8652 0.8980; 0.6819 0.1269 0.1033; 0.5740 0.1283 0.3763; 0.6707 0.0976 0.6231; 0.5739 0.0958 0.8644; 0.5876 0.3811 0.1991; 0.6968 0.4092 0.4299; 0.6032 0.3899 0.6653; 0.6584 0.3671 0.9211; 0.6847 0.6114 0.1178; 0.5757 0.5995 0.3568; 0.6874 0.6170 0.6042; 0.5699 0.6001 0.8445; 0.5736 0.9076 0.1911; 0.6591 0.8584 0.4364; 0.5760 0.8594 0.6990; 0.6661 0.8554 0.9558; 0.9256 0.1286 0.1157; 0.8198 0.1617 0.3535; 0.9266 0.1315 0.6125; 0.8177 0.1467 0.8633; 0.8384 0.3835 0.1795; 0.9410 0.3466 0.4230; 0.8443 0.3958 0.6842; 0.9007 0.3549 0.9422; 0.9244 0.6558 0.1019; 0.8223 0.6414 0.3600; 0.9296 0.6591 0.5891; 0.8157 0.6338 0.8632; 0.8202 0.8591 0.1727; 0.9003 0.9009 0.4258; 0.8236 0.8532 0.6709; 0.9090 0.8844 0.9257"}}, "run_times": ["one phase's search with PET-MAD, and its r²SCAN+rVV10 relaxations in our DFT code, 3 runs (96 atoms): 364 to 544 s each on 4 vCPUs (AMD EPYC).", "one phase's search with PET-MAD, and its r²SCAN+rVV10 relaxations in our DFT code, 17 runs (96 atoms): 187 to 720 s each on 8 vCPUs (AMD EPYC).", "r²SCAN+rVV10 single points in our DFT code, with a search for lower electronic states and Bader charges (96 atoms): 452 s on 16 vCPUs (Intel Xeon).", "tighter r²SCAN+rVV10 relaxations of the phases in our DFT code, 2 runs (96 atoms): 77 to 80 s each on 8 vCPUs (AMD EPYC)."]}